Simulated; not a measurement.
{"formula": "Ge4Se9", "space_group": "Pca2_1", "property": "point defect", "of": {"defect": "Ge vacancy", "site": ["Ge", "4a", 0.1691, 0.8101, 0.9217]}, "method": {"name": "HSE06 supercell at one k-point, with the atoms relaxed from where r²SCAN+rVV10 left them after a search in PBEsol, and corrected for its size, with r²SCAN+rVV10's changes of energy in a larger supercell of 208 atoms", "program": "VASP 6.6.1, with our DFT code for the band gap and the permittivities, and pydefect 0.10.1 for the correction", "known_error": "This sort of defect wasn't checked systematically, but donors' levels deeper than 0.1 eV were 0.3 eV from measured ones on average, and anion vacancies' 0.5 eV; those tests had no larger supercell and no relaxation in the hybrid."}, "notes": ["Only the nearest neighbours are listed, so longer bonds may be left out. An element's sites are numbered in the order in which the structure lists them.", "The remaining notes are on the crystal's structure and ground state.", "The gap in r²SCAN+rVV10 is typically 20 to 30% too narrow, by our tests."], "caution": "Some of these results are doubtful; see the notes after them.", "structure": {"cell": {"a": 17.842, "b": 7.03, "c": 12.094}, "sites": [["Ge", "4a", 0.0418, 0.1752, 0], ["Ge", "4a", 0.145, 0.6793, 0.498], ["Ge", "4a", 0.1691, 0.8101, 0.9217], ["Ge", "4a", 0.2261, 0.308, 0.934], ["Se", "4a", 0.0082, 0.329, 0.8312], ["Se", "4a", 0.0436, 0.8386, 0.9793], ["Se", "4a", 0.0525, 0.7569, 0.6317], ["Se", "4a", 0.1093, 0.8286, 0.3295], ["Se", "4a", 0.149, 0.2954, 0.0922], ["Se", "4a", 0.1466, 0.341, 0.4809], ["Se", "4a", 0.1774, 0.5366, 0.8083], ["Se", "4a", 0.2157, 0.0538, 0.8058], ["Se", "4a", 0.2432, 0.7878, 0.0811]], "relaxed_in": "r²SCAN+rVV10", "starting_structure": "a measured one from the Crystallography Open Database"}, "values": {"host_band_gap_eV": 2.36, "stable_charges": null, "transition_levels": [{"charges": "+2/0", "above_valence_band_eV": null, "below_conduction_band_eV": null}, {"charges": "0/-2", "above_valence_band_eV": 1.77, "below_conduction_band_eV": 0.58}]}, "ground_state": {"method": "r²SCAN+rVV10", "program": "our DFT code", "energy_above_hull_meV_per_atom": 6, "magnetic_order": "none"}, "notes_on_the_results": {"notes": ["Charges from +2 to −2 were calculated, in a supercell of 104 atoms whose images lie 14.0 Å apart. There, at one mean-value k-point, away from Γ, VASP relaxed 48 defect structures with PBEsol, and then, with r²SCAN+rVV10, the best at each charge that the defect held. A relaxation stops, often at its first step in the second functional, once it is predicted to gain under 4 meV more in the first or 8 meV in the second, and that gain is counted. One that runs out of steps may have up to 50 meV left. The size correction (after Kumagai and Oba) uses a static permittivity taken as 5.4 to 10.0 by axis. In our DFT code's perturbation theory with r²SCAN a polar vibration is too near zero in frequency to fix the permittivity, and that vibration is taken as real and very soft. Each of three sites of Ge had its own search through the charges. The numbers here are for the site Ge3, on which the defect costs least in r²SCAN+rVV10, to within 0.1 eV, in mid-gap. Of the four sites that Ge has, only three were calculated.", "VASP then relaxed the perfect cell and five of the defect's structures in HSE06, on the same lattice but without dispersion forces. The perfect cell's atoms moved by up to 0.04 Å, which gained 0.16 eV, and the defect's structures were given the same moves beforehand. The valence-band top is the perfect cell's highest level, moved by r²SCAN's step from its k-point to the true top. The gap of 2.36 eV is HSE06's by our DFT code on r²SCAN's structure, plus the 0.08 eV by which relaxing widened it at the cell's k-point.", "The study in r²SCAN has these doubts. At a charge of +2, but for the move of the valence-band top to HSE06's, holes are bound hardly more deeply than in the perfect crystal, if at all, and may lie on the host. So that charge isn't counted. Two or more of the vacancy's holes can bond the anions around it in many ways, and the search began from few of those. In our tests on cations' vacancies a wider one lowered some states by over 1 eV, and changed the stable charges of 25 of 38, mostly by adding a positive one low in the gap. So at the charges that hold that many holes the energy may be too high, and a stable charge or a level may be missing or wrong. A separate search, for the crystal's doping limits, found this defect lower in the first supercell, with a formation energy at the valence-band top of 0.61 eV at a charge of +2, though perhaps on another site. So a stable charge or a level may be missing or wrong here. Whether a charge more positive than 0 is stable isn't known, since that turns on an energy that this method can't give. The hybrid started only from its structures, so a level beside a charge of +2 isn't settled here either.", "With r²SCAN+rVV10, VASP also relaxed the states that are stable or nearly so in a larger supercell, of 208 atoms whose images lie 18.5 Å apart, and corrected them likewise. That changed their energies by −0.08 eV at +2, −0.05 eV at +1, −0.10 eV at 0, −0.08 eV at −1 and −0.08 eV at −2. HSE06 wasn't run in that cell, and its energies at those charges are given the same changes.", "As the Fermi level rises through the gap, the defect's charge seems to go from +2 to 0, then −2. (+2/0) isn't settled, and came out 0.19 eV above the valence-band top and 2.17 eV below the conduction-band bottom. It takes more than one electron at once (negative U), and there the charge +1 lies 0.33 eV higher. (0/−2) lies 1.77 eV above the valence-band top and 0.58 eV below the conduction-band bottom. It takes more than one electron at once, but there the charge −1 lies 0.04 eV higher, so near that a negative U isn't shown.", "Counting from the valence-band top, the study from r²SCAN+rVV10's energies, in HSE06's gap of 2.28 eV on r²SCAN's structure, has (+2/0) at 0.12 eV; (0/−1) at 1.53 eV; (−1/−2) at 1.55 eV. Not all of that study's levels are settled.", "At a charge of 0, one Se atom nearby moves 1.1 Å towards the site, and then has 1 Se at 2.36 Å and 1 Ge at 2.44 Å, while 3 other Se atoms move 0.7 to 1.0 Å. At a charge of −2, one Se atom nearby moves 1.0 Å towards the site, and then has 1 Se at 2.33 Å and 1 Ge at 2.40 Å, while 2 other Se atoms move 0.6 Å. At a charge of +2, one Se atom nearby moves 1.5 Å, and then has 2 Se at 2.33 to 2.41 Å and 1 Ge at 2.64 Å, while 2 other Se atoms move 0.8 to 1.0 Å.", "The defect's own relaxation in HSE06 gained 0.04 eV at +2, 0.03 eV at +1, 0.03 eV at 0, 0.03 eV at −1 and 0.02 eV at −2.", "The following capture's numbers are only for information, and aren't settled, since one of its two states isn't counted as stable. At a charge of −2 the defect can capture a hole from the valence-band top, which frees 1.73 eV. The atoms then move, by 13.6 amu^½ Å in mass-weighted distance, and give 0.47 eV to phonons, so the emission peaks at 1.26 eV. Of that relaxation, 0.04 eV is the correction for the cell's size, mostly for the ions' polarisation beyond it. The motion and its forces are only those within the cell. By the forces that set off that motion, the phonons' mean energy is 20 meV, and so the Huang–Rhys factor is 23. That makes the band 0.23 eV wide at half its height in the cold, and 0.38 eV at 300 K. The two states' parabolas cross 0.84 eV up, which is the classical barrier to capture without light. Any error in HSE06's gap passes into these energies. This capture is at the level (−1/−2), 1.73 eV above the valence-band top and 0.62 eV below the conduction-band bottom. That isn't among the levels above, since the state at a charge of −1 misses being stable by 0.04 eV where it comes nearest. In that state, with one unpaired electron and 83% of the atoms' spin on two Se, its 4 nearest Se (at first 2.35 Å away) move by up to 0.6 Å inwards.", "That near the valence-band top, and at so high a charge, (+2/0) may not lie in the gap at all, given the error of the correction for the cell's size.", "The levels on the other sites are only for information, and are from r²SCAN+rVV10's energies in the first supercell, counted from HSE06's valence-band top. On Ge4 it costs 0.46 eV more in mid-gap, and has (+2/+1) at 0.14 eV; (+1/0) at 0.70 eV; (0/−1) at 1.34 eV; (−1/−2) at 1.44 eV. On Ge1 it costs 0.49 eV more in mid-gap, and has (+2/0) at 0.61 eV; (0/−1) at 1.14 eV; (−1/−2) at 1.71 eV. Another site is within 0.1 eV of the cheapest somewhere in the gap, and its donor, acceptor and deepest levels may differ from the reported site's by over 0.25 eV, so the real crystal may have both sites' levels."]}, "run_times": {"this_property": ["Our DFT code, r²SCAN single point (52 atoms, 8 k-points): 72 s on 4 vCPUs (AMD EPYC).", "Our DFT code, r²SCAN single point (52 atoms, 36 k-points): 72 s on 16 vCPUs (AMD EPYC).", "Our DFT code, r²SCAN single point with band energies, 3 runs (52 atoms): from 37 s (8 k-points, bands at 4 k-points) to 88 s (8 k-points, bands at 27 k-points) on 16 vCPUs (AMD EPYC), summing to 2.9 min.", "Our DFT code, HSE06 single point (52 atoms, 4 k-points): 8.1 min on 32 vCPUs (AMD EPYC).", "Our DFT code, r²SCAN DFPT Γ-point phonons, permittivity and Born charges with their ground state (52 atoms, 12 k-points, further k-points of its own for the field's response): 16 min on 16 vCPUs (AMD EPYC).", "pydefect, finite-size charge corrections, 59 runs: 2 to 4 s each on 4 vCPUs, summing to 2.5 min.", "Its runs, timed or not, include those on the perfect crystal, and the semilocal search for the defect's structures."]}}